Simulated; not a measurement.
{"material": "CoSi₂ on InGaAs₂(110)", "family": "semiconductors under one contact", "design": {"semiconductor": "InGaAs2", "face": "(110)", "contact": "CoSi2"}, "name": "CoSi₂ on InGaAs₂(110)", "semiconductor": "InGaAs2", "semiconductor_face": "(110)", "contact": "CoSi2", "contact_structure": "fluorite type", "contact_space_group": "Fm-3m", "spin": "none, so any magnetic order is left out", "terminating_element": null, "segregated_element": null, "method": "Periodic cells of alternating semiconductor and contact, each with two interfaces and its own orientation of the contact, which takes the strain. The learned potential PET-MAD chose each cell's endings and arrangement. Our DFT code then relaxed all but the semiconductor's middle in r²SCAN (PAW, 480 eV). A barrier joins r²SCAN's Fermi level to the bulk's HSE06 band edges through the electrostatic potential in that middle, with spin–orbit coupling in the valence edge. It and the interface energy are means of the cell's two interfaces. The interface energy is against the bulk semiconductor and the strained contact, whose strain energy is the learned potential's, at the chemical potentials given, which are in the middle of any range that is left free, and against the pure element for any added atoms. That with no reservoir has each cell at the potentials that favour it least, of those that the two crystals allow with the difference between the two mixed elements held as given. A relaxation has settled once its forces are under 0.12 eV/Å and the next step promises under 0.03 eV, or once they are under 0.35 eV/Å and two steps have gained under 0.03 eV.", "check_against_measurements": {"summary": "The calculated electron barriers were compared with 84 published values, for cleanly laid metals and a few silicides on 16 semiconductors, and their difference between two semiconductors under one contact was 0.42 eV off (root mean square), or 0.38 eV without two partly finished cases. Diamond, SiC, GaN and ZnO were then set aside, as their barriers had been 0.6 to 1.2 eV off in separate checks of changing the contact, and on the other eleven it was 0.30 eV off, against 0.58 eV for predicting none, with barriers that were 0.16 eV too low on average, and nearly 0.4 eV on ZnS, ZnTe and CdTe. The difference between two contacts on one III–V crystal was worse than predicting none, and so was that between two nitrides or other such compounds on Si or Ge. On Ge, counting a later comparison, six of the seven contacts that were calculated under 0.35 eV measure 0.49 to 0.60. The ordered alloys, InAs, GaSb, AlSb, AlP, BP, BAs, BeTe, CdSe, the polar faces of CdS, compound contacts on any of these but Si and Ge, hole barriers, interface energies and the effect of changing the face are unchecked.", "properties": {"electron barrier": {"bar": "missed, with an error in a change of 0.42 eV, against a bar of 0.40 and 1.50 for predicting no change, once two partly finished cases are counted", "least_change_taken_as_resolved": "0.45 eV"}}, "failed": {"a barrier's change between two contacts on one III–V crystal": "an error in a change of 0.22 eV, against a bar of 0.40 and 0.17 for predicting no change", "a barrier's change between two nitrides or other such compounds on Si or Ge": "an error in a change of 0.36 eV, against a bar of 0.40 and 0.26 for predicting no change"}}, "notes": ["arsenic's chemical potential is against its layers as r²SCAN relaxed them, which lie much further apart than in grey arsenic", "every interface is clean and at 0 K; the search lets the outer 3 to 4 Å of each crystal mix, which for a reactive metal can take up most or all of the contact, as that may be only 11 Å thick", "the search is short and can miss the lowest arrangement, and the barriers have no image lowering or band bending", "the k-mesh is shifted to leave out the zone's centre, so states at a band's very edge aren't sampled; a negative barrier means that the Fermi level lies in the band, and its size is rough", "VASP supplied the band edges' small steps from the k-mesh to the true extrema, and the spin–orbit shift", "the two mixed elements' chemical potentials differ as the energies of formation of InAs and GaAs do, or as nearly as the contact allows", "InGaAs₂ is an ordered crystal, which stands for the alloy with equal parts"], "caution": "Some of these results are doubtful; see the notes after them.", "electron_barrier_eV": -0.08, "hole_barrier_eV": 0.6, "hse06_band_gap_eV": 0.52, "interface_energy_J_per_m2": 1.49, "interface_energy_with_no_reservoir_J_per_m2": 1.61, "values_are": "means over the cells", "cells_without_a_result": 0, "barrier_standard_error_eV": 0.12, "barrier_standard_error_is": "from the difference between a cell's two interfaces", "chemical_potentials_against_the_elements_eV": {"In": -0.36, "Ga": -0.49, "As": -0.36, "Co": -0.62, "Si": -0.31}, "cells": [{"contact_face": "(111)", "contact_strains_percent": [7.0, -6.0], "area_angstrom2": 98.4, "formula": "As47Co43Ga24In24Si80", "electron_barrier_eV": -0.13, "hole_barrier_eV": 0.64, "interface_energy_J_per_m2": 1.38, "rough_electron_barriers_at_the_semiconductors_upper_and_lower_faces_from_the_field_in_its_middle_eV": [-0.27, 0.02], "k_mesh": [4, 2, 1], "largest_force_eV_per_angstrom": 0.066, "relaxation_settled": true, "thickest_mixed_layer_angstrom": 0.0, "contact_atoms": 123, "contact_atoms_over_3.6_angstrom_from_the_semiconductors": 87, "structure_from_the_learned_potential": {"lattice_angstrom": [[4.154, 5.92, 0.0], [-12.462, 5.92, 0.0], [-2.942, -2.325, 40.23]], "species": ["Si", "Si", "Si", "Si", "Si", "Si", "Si", "Si", "Si", "Si", "Si", "Si", "Si", "Si", "Si", "Si", "Co", "Co", "Co", "Co", "Co", "Co", "Co", "Co", "Si", "Si", "Si", "Si", "Si", "Si", "Si", "Si", "Co", "Co", "Ga", "Ga", "Ga", "As", "As", "As", "Ga", "As", "In", "In", "As", "As", "In", "As", "In", "Ga", "Ga", "Ga", "Ga", "As", "As", "As", "As", "As", "In", "As", "In", "As", "In", "As", "In", "Ga", "As", "Ga", "As", "Ga", "As", "Ga", "As", "As", "In", "As", "In", "As", "In", "As", "In", "Ga", "As", "Ga", "As", "Ga", "As", "Ga", "As", "As", "In", "As", "In", "As", "In", "As", "In", "Ga", "As", "Ga", "As", "Ga", "As", "Ga", "As", "As", "As", "As", "As", "In", "In", "In", "In", "Ga", "Ga", "As", "As", "Ga", "Ga", "As", "As", "As", "In", "In", "In", "In", "As", "As", "As", "Co", "Si", "Si", "Si", "Si", "Si", "Si", "Si", "Si", "Co", "Co", "Co", "Co", "Co", "Co", "Co", "Co", "Si", "Si", "Si", "Si", "Si", "Si", "Si", "Si", "Si", "Si", "Si", "Si", "Si", "Si", "Si", "Si", "Co", "Co", "Co", "Co", "Co", "Co", "Co", "Co", "Si", "Si", "Si", "Si", "Si", "Si", "Si", "Si", "Si", "Si", "Si", "Si", "Si", "Si", "Si", "Si", "Co", "Co", "Co", "Co", "Co", "Co", "Co", "Co", "Si", "Si", "Si", "Si", "Si", "Si", "Si", "Si", "Si", "Si", "Si", "Si", "Si", "Si", "Si", "Si", "Co", "Co", "Co", "Co", "Co", "Co", "Co", "Co"], "cartesian_positions_angstrom": [[-8.797, 5.173, -16.016], [-5.142, 4.468, -16.038], [-8.337, 11.868, -15.972], [-3.1, 7.411, -16.014], [-1.536, 3.704, -16.006], [-6.76, 8.179, -15.967], [0.515, 6.66, -15.988], [-10.381, 8.854, -15.931], [-1.13, 8.167, -14.614], [-6.814, 5.904, -14.563], [0.46, 4.411, -14.561], [-10.508, 6.59, -14.519], [-3.134, 5.196, -14.56], [-4.763, 8.872, -14.529], [-1.712, 1.486, -14.498], [-8.438, 9.648, -14.453], [-5.121, 4.474, -13.718], [-1.522, 3.7, -13.709], [-8.764, 5.156, -13.674], [-8.359, 11.895, -13.637], [-3.094, 7.44, -13.705], [0.43, 6.665, -13.668], [-6.746, 8.176, -13.637], [-10.408, 8.838, -13.541], [-8.694, 7.392, -13.116], [-7.114, 3.742, -13.084], [-3.428, 2.96, -13.092], [-5.039, 6.68, -13.07], [-6.607, 10.383, -12.995], [2.208, 5.23, -12.962], [0.013, 2.251, -12.894], [-1.485, 5.789, -12.785], [-1.267, 8.285, -12.253], [0.311, 4.512, -12.188], [-4.793, 4.621, -11.39], [-8.444, 5.533, -11.352], [-11.889, 5.925, -11.332], [-6.608, 7.338, -11.391], [-2.999, 6.841, -11.358], [-10.253, 7.83, -11.311], [0.646, 6.833, -11.186], [-0.148, 4.588, -9.638], [-2.086, 2.665, -9.583], [-2.038, 8.648, -9.498], [-8.228, 10.695, -9.247], [-8.276, 4.422, -9.234], [-6.293, 8.924, -9.3], [-4.145, 4.33, -9.109], [2.063, 3.338, -9.13], [-0.027, 5.87, -7.342], [-8.302, 5.923, -7.243], [-4.171, 5.923, -7.236], [-8.281, 11.963, -7.16], [-6.246, 7.27, -7.277], [-2.098, 7.237, -7.294], [-10.335, 7.355, -7.295], [-2.09, 1.357, -7.279], [-8.308, 4.557, -5.193], [-6.231, 8.88, -5.193], [-4.154, 4.557, -5.193], [-6.231, 2.96, -5.193], [-8.308, 10.478, -5.193], [-10.385, 8.88, -5.193], [0.0, 4.557, -5.193], [-2.077, 2.96, -5.193], [-8.308, 5.92, -3.116], [-6.231, 7.283, -3.116], [-4.154, 5.92, -3.116], [-2.077, 7.283, -3.116], [-12.462, 5.92, -3.116], [-10.385, 7.283, -3.116], [0.0, 5.92, -3.116], [-2.077, 1.363, -3.116], [-8.308, 4.557, -1.038], [-6.231, 8.88, -1.038], [-4.154, 4.557, -1.038], [-6.231, 2.96, -1.038], [-8.308, 10.478, -1.038], [-10.385, 8.88, -1.038], [0.0, 4.557, -1.038], [-2.077, 2.96, -1.038], [-8.308, 5.92, 1.038], [-6.231, 7.283, 1.038], [-4.154, 5.92, 1.038], [-2.077, 7.283, 1.038], [-12.462, 5.92, 1.038], [-10.385, 7.283, 1.038], [0.0, 5.92, 1.038], [-2.077, 1.363, 1.038], [-8.308, 4.557, 3.116], [-6.231, 8.88, 3.116], [-4.154, 4.557, 3.116], [-2.077, 8.88, 3.116], [-8.308, 10.478, 3.116], [-10.385, 8.88, 3.116], [0.0, 4.557, 3.116], [-2.077, 2.96, 3.116], [-8.308, 5.92, 5.193], [-6.231, 7.283, 5.193], [-4.154, 5.92, 5.193], [-2.077, 7.283, 5.193], [-12.462, 5.92, 5.193], [-10.385, 7.283, 5.193], [0.0, 5.92, 5.193], [-2.077, 1.363, 5.193], [-8.288, 4.516, 7.174], [-8.378, 10.425, 7.296], [-4.098, 4.579, 7.312], [-0.036, 4.577, 7.331], [-6.251, 8.912, 7.231], [-2.02, 8.902, 7.262], [-10.47, 8.86, 7.27], [-2.065, 2.924, 7.296], [-8.271, 5.962, 9.121], [-4.067, 6.067, 9.296], [-10.485, 7.114, 9.243], [-6.212, 7.292, 9.284], [-8.398, 11.662, 9.443], [-0.009, 5.942, 9.412], [-2.076, 1.324, 9.416], [-1.994, 7.412, 9.443], [-8.382, 4.598, 11.107], [-6.158, 8.751, 11.432], [-2.152, 2.928, 11.46], [-1.928, 9.07, 11.502], [-10.678, 8.287, 11.502], [-4.036, 4.965, 11.565], [-8.51, 10.077, 11.57], [0.067, 4.561, 11.599], [-9.234, 5.876, 12.869], [-7.041, 11.047, 13.434], [1.802, 5.85, 13.484], [-1.866, 6.599, 13.491], [-7.555, 4.422, 13.565], [-8.949, 8.008, 13.59], [-5.509, 7.294, 13.552], [-0.243, 2.809, 13.561], [-3.936, 3.498, 13.571], [-3.826, 5.757, 13.926], [-0.191, 5.097, 13.974], [-9.002, 10.306, 14.015], [-11.01, 7.349, 14.083], [-2.226, 2.093, 14.039], [-1.757, 8.754, 14.113], [-5.371, 9.557, 14.203], [-7.382, 6.566, 14.356], [-0.513, 0.645, 14.933], [-3.702, 8.02, 14.933], [-2.108, 4.344, 14.905], [-0.036, 7.265, 14.94], [1.545, 3.645, 14.951], [-5.733, 5.075, 14.99], [-7.279, 8.811, 15.048], [-9.411, 5.824, 15.126], [-3.745, 5.8, 16.36], [-8.951, 10.287, 16.414], [-0.122, 5.079, 16.38], [-2.209, 2.12, 16.4], [-11.041, 7.322, 16.447], [-1.713, 8.789, 16.448], [-5.323, 9.504, 16.494], [-7.415, 6.58, 16.577], [-3.687, 7.994, 17.204], [-5.71, 5.099, 17.255], [-9.403, 5.808, 17.317], [-0.557, 0.652, 17.21], [-0.031, 7.292, 17.203], [-7.332, 8.848, 17.298], [1.53, 3.622, 17.201], [-2.104, 4.35, 17.164], [-4.077, 3.595, 18.025], [-2.02, 6.563, 18.021], [-5.676, 7.349, 18.09], [-9.3, 8.05, 18.077], [-0.459, 2.877, 18.022], [-7.701, 4.327, 18.039], [-7.255, 11.042, 18.1], [1.611, 5.836, 18.041], [-3.686, 8.019, 19.52], [-5.769, 5.084, 19.547], [-9.424, 5.804, 19.594], [-0.598, 0.66, 19.531], [-0.057, 7.3, 19.512], [-7.364, 8.804, 19.59], [1.498, 3.602, 19.518], [-2.123, 4.344, 19.486], [-7.752, 4.318, 20.319], [-5.688, 7.33, 20.354], [-9.344, 8.03, 20.365], [-0.49, 2.878, 20.319], [-4.096, 3.602, 20.314], [-7.274, 11.037, 20.384], [1.584, 5.815, 20.338], [-2.038, 6.555, 20.312], [-4.028, 5.842, 21.114], [-1.933, 8.785, 21.108], [-5.604, 9.561, 21.147], [-9.244, 10.255, 21.166], [-0.406, 5.091, 21.14], [-7.665, 6.562, 21.139], [-11.335, 7.323, 21.182], [-2.465, 2.116, 21.126], [-7.766, 4.322, 22.605], [-5.726, 7.311, 22.64], [-9.37, 8.017, 22.654], [-0.522, 2.87, 22.616], [-4.123, 3.589, 22.601], [-7.291, 11.007, 22.666], [1.549, 5.803, 22.64], [-2.069, 6.565, 22.608], [-7.71, 6.537, 23.434], [-5.608, 9.545, 23.433], [-9.269, 10.239, 23.472], [-0.452, 5.079, 23.446], [-4.059, 5.825, 23.4], [-11.37, 7.316, 23.499], [-2.48, 2.1, 23.437], [-1.951, 8.787, 23.404]]}, "structure_relaxed_in_r2scan": {"lattice_angstrom": [[4.154, 5.92, 0.0], [-12.462, 5.92, 0.0], [-3.004, -2.33, 40.228]], "species": ["Si", "Si", "Si", "Si", "Si", "Si", "Si", "Si", "Si", "Si", "Si", "Si", "Si", "Si", "Si", "Si", "Co", "Co", "Co", "Co", "Co", "Co", "Co", "Co", "Si", "Si", "Si", "Si", "Si", "Si", "Si", "Si", "Co", "Co", "Ga", "Ga", "Ga", "As", "As", "As", "Ga", "As", "In", "In", "As", "As", "In", "As", "In", "Ga", "Ga", "Ga", "Ga", "As", "As", "As", "As", "As", "In", "As", "In", "As", "In", "As", "In", "Ga", "As", "Ga", "As", "Ga", "As", "Ga", "As", "As", "In", "As", "In", "As", "In", "As", "In", "Ga", "As", "Ga", "As", "Ga", "As", "Ga", "As", "As", "In", "As", "In", "As", "In", "As", "In", "Ga", "As", "Ga", "As", "Ga", "As", "Ga", "As", "As", "As", "As", "As", "In", "In", "In", "In", "Ga", "Ga", "As", "As", "Ga", "Ga", "As", "As", "As", "In", "In", "In", "In", "As", "As", "As", "Co", "Si", "Si", "Si", "Si", "Si", "Si", "Si", "Si", "Co", "Co", "Co", "Co", "Co", "Co", "Co", "Co", "Si", "Si", "Si", "Si", "Si", "Si", "Si", "Si", "Si", "Si", "Si", "Si", "Si", "Si", "Si", "Si", "Co", "Co", "Co", "Co", "Co", "Co", "Co", "Co", "Si", "Si", "Si", "Si", "Si", "Si", "Si", "Si", "Si", "Si", "Si", "Si", "Si", "Si", "Si", "Si", "Co", "Co", "Co", "Co", "Co", "Co", "Co", "Co", "Si", "Si", "Si", "Si", "Si", "Si", "Si", "Si", "Si", "Si", "Si", "Si", "Si", "Si", "Si", "Si", "Co", "Co", "Co", "Co", "Co", "Co", "Co", "Co"], "cartesian_positions_angstrom": [[-8.775, 5.175, -16.017], [-5.115, 4.451, -16.038], [-8.295, 11.853, -15.982], [-3.078, 7.43, -16.023], [-1.516, 3.709, -16.004], [-6.715, 8.159, -15.978], [0.548, 6.675, -16.003], [-10.363, 8.86, -15.909], [-1.116, 8.168, -14.608], [-6.793, 5.925, -14.565], [0.455, 4.43, -14.544], [-10.494, 6.608, -14.518], [-3.136, 5.232, -14.575], [-4.747, 8.894, -14.539], [-1.688, 1.497, -14.522], [-8.421, 9.664, -14.45], [-5.097, 4.457, -13.724], [-1.531, 3.704, -13.709], [-8.75, 5.163, -13.688], [-8.356, 11.912, -13.654], [-3.084, 7.465, -13.711], [0.45, 6.677, -13.682], [-6.724, 8.179, -13.643], [-10.401, 8.85, -13.516], [-8.675, 7.392, -13.119], [-7.102, 3.752, -13.076], [-3.432, 2.949, -13.096], [-5.022, 6.666, -13.072], [-6.594, 10.386, -12.981], [2.225, 5.233, -12.958], [0.018, 2.271, -12.89], [-1.486, 5.826, -12.822], [-1.285, 8.321, -12.197], [0.322, 4.566, -12.167], [-4.778, 4.617, -11.388], [-8.471, 5.517, -11.363], [-11.906, 5.903, -11.346], [-6.617, 7.341, -11.385], [-3.032, 6.837, -11.37], [-10.247, 7.799, -11.293], [0.608, 6.851, -11.201], [-0.182, 4.567, -9.638], [-2.113, 2.63, -9.61], [-2.061, 8.646, -9.52], [-8.263, 10.696, -9.237], [-8.298, 4.429, -9.222], [-6.322, 8.938, -9.296], [-4.174, 4.318, -9.084], [2.035, 3.334, -9.138], [-0.034, 5.859, -7.365], [-8.317, 5.927, -7.248], [-4.173, 5.93, -7.241], [-8.298, 11.969, -7.162], [-6.253, 7.276, -7.274], [-2.103, 7.248, -7.292], [-10.349, 7.358, -7.296], [-2.11, 1.359, -7.266], [-8.308, 4.557, -5.193], [-6.231, 8.88, -5.193], [-4.154, 4.557, -5.193], [-6.231, 2.96, -5.193], [-8.308, 10.478, -5.193], [-10.385, 8.88, -5.193], [0.0, 4.557, -5.193], [-2.077, 2.96, -5.193], [-8.308, 5.92, -3.116], [-6.231, 7.283, -3.116], [-4.154, 5.92, -3.116], [-2.077, 7.283, -3.116], [-12.462, 5.92, -3.116], [-10.385, 7.283, -3.116], [0.0, 5.92, -3.116], [-2.077, 1.363, -3.116], [-8.308, 4.557, -1.038], [-6.231, 8.88, -1.038], [-4.154, 4.557, -1.038], [-6.231, 2.96, -1.038], [-8.308, 10.478, -1.038], [-10.385, 8.88, -1.038], [0.0, 4.557, -1.038], [-2.077, 2.96, -1.038], [-8.308, 5.92, 1.038], [-6.231, 7.283, 1.038], [-4.154, 5.92, 1.038], [-2.077, 7.283, 1.038], [-12.462, 5.92, 1.038], [-10.385, 7.283, 1.038], [0.0, 5.92, 1.038], [-2.077, 1.363, 1.038], [-8.308, 4.557, 3.116], [-6.231, 8.88, 3.116], [-4.154, 4.557, 3.116], [-2.077, 8.88, 3.116], [-8.308, 10.478, 3.116], [-10.385, 8.88, 3.116], [0.0, 4.557, 3.116], [-2.077, 2.96, 3.116], [-8.308, 5.92, 5.193], [-6.231, 7.283, 5.193], [-4.154, 5.92, 5.193], [-2.077, 7.283, 5.193], [-12.462, 5.92, 5.193], [-10.385, 7.283, 5.193], [0.0, 5.92, 5.193], [-2.077, 1.363, 5.193], [-8.296, 4.518, 7.169], [-8.374, 10.426, 7.277], [-4.097, 4.586, 7.294], [-0.039, 4.583, 7.312], [-6.25, 8.897, 7.254], [-2.02, 8.902, 7.27], [-10.473, 8.863, 7.273], [-2.068, 2.916, 7.31], [-8.277, 5.956, 9.133], [-4.058, 6.064, 9.293], [-10.486, 7.109, 9.222], [-6.214, 7.274, 9.29], [-8.387, 11.644, 9.447], [-0.015, 5.924, 9.416], [-2.077, 1.309, 9.411], [-1.991, 7.412, 9.435], [-8.387, 4.57, 11.086], [-6.145, 8.748, 11.456], [-2.158, 2.896, 11.486], [-1.942, 9.067, 11.508], [-10.666, 8.249, 11.517], [-4.053, 4.923, 11.522], [-8.502, 10.058, 11.545], [0.055, 4.518, 11.563], [-9.196, 5.87, 12.879], [-7.02, 11.059, 13.421], [1.822, 5.864, 13.504], [-1.842, 6.616, 13.496], [-7.548, 4.418, 13.585], [-8.92, 8.006, 13.576], [-5.484, 7.316, 13.585], [-0.221, 2.824, 13.576], [-3.908, 3.505, 13.596], [-3.801, 5.765, 13.914], [-0.173, 5.108, 13.965], [-8.987, 10.308, 14.004], [-10.992, 7.356, 14.072], [-2.2, 2.101, 14.048], [-1.738, 8.769, 14.108], [-5.368, 9.572, 14.192], [-7.357, 6.563, 14.348], [-0.49, 0.638, 14.941], [-3.684, 8.026, 14.944], [-2.088, 4.344, 14.919], [-0.019, 7.262, 14.938], [1.563, 3.644, 14.951], [-5.714, 5.07, 14.992], [-7.273, 8.814, 15.055], [-9.404, 5.813, 15.124], [-3.756, 5.82, 16.374], [-8.952, 10.291, 16.423], [-0.123, 5.097, 16.388], [-2.198, 2.126, 16.411], [-11.027, 7.335, 16.441], [-1.697, 8.781, 16.445], [-5.335, 9.521, 16.504], [-7.4, 6.582, 16.572], [-3.671, 8.008, 17.207], [-5.71, 5.072, 17.251], [-9.391, 5.831, 17.312], [-0.537, 0.648, 17.21], [-0.016, 7.288, 17.195], [-7.327, 8.821, 17.3], [1.526, 3.626, 17.2], [-2.099, 4.352, 17.169], [-4.062, 3.572, 18.02], [-2.008, 6.549, 18.014], [-5.65, 7.308, 18.069], [-9.306, 8.048, 18.087], [-0.461, 2.863, 18.028], [-7.7, 4.314, 18.038], [-7.234, 11.011, 18.091], [1.626, 5.822, 18.037], [-3.704, 8.056, 19.52], [-5.779, 5.088, 19.546], [-9.445, 5.841, 19.588], [-0.6, 0.67, 19.523], [-0.061, 7.311, 19.502], [-7.377, 8.812, 19.591], [1.478, 3.63, 19.514], [-2.142, 4.371, 19.487], [-7.768, 4.34, 20.322], [-5.693, 7.307, 20.342], [-9.364, 8.049, 20.37], [-0.5, 2.87, 20.323], [-4.105, 3.588, 20.313], [-7.275, 11.016, 20.378], [1.58, 5.818, 20.334], [-2.046, 6.571, 20.31], [-4.023, 5.804, 21.097], [-1.946, 8.774, 21.103], [-5.6, 9.517, 21.132], [-9.25, 10.243, 21.163], [-0.408, 5.074, 21.127], [-7.679, 6.555, 21.136], [-11.341, 7.292, 21.184], [-2.474, 2.094, 21.131], [-7.811, 4.357, 22.612], [-5.756, 7.328, 22.634], [-9.415, 8.052, 22.665], [-0.55, 2.889, 22.616], [-4.153, 3.611, 22.597], [-7.317, 11.019, 22.663], [1.522, 5.834, 22.637], [-2.104, 6.594, 22.607], [-7.747, 6.565, 23.425], [-5.645, 9.54, 23.425], [-9.301, 10.266, 23.467], [-0.477, 5.092, 23.426], [-4.092, 5.829, 23.381], [-11.41, 7.302, 23.496], [-2.515, 2.11, 23.444], [-1.99, 8.807, 23.398]]}}, {"contact_face": "(110)", "contact_strains_percent": [-3.5, -4.3], "area_angstrom2": 73.8, "formula": "As39Co29Ga18In21Si56", "electron_barrier_eV": -0.03, "hole_barrier_eV": 0.55, "interface_energy_J_per_m2": 1.6, "rough_electron_barriers_at_the_semiconductors_upper_and_lower_faces_from_the_field_in_its_middle_eV": [-0.22, 0.16], "k_mesh": [4, 4, 1], "largest_force_eV_per_angstrom": 0.099, "relaxation_settled": true, "thickest_mixed_layer_angstrom": 0.0, "contact_atoms": 85, "contact_atoms_over_3.6_angstrom_from_the_semiconductors": 60, "structure_from_the_learned_potential": {"lattice_angstrom": [[4.154, 5.92, 0.0], [-8.308, 5.92, 0.0], [-1.6, -2.432, 41.121]], "species": ["Si", "Co", "Co", "Si", "Co", "Si", "Si", "Si", "Si", "Si", "Si", "Co", "Co", "Si", "Si", "Si", "Co", "Si", "Si", "Co", "Si", "Si", "Co", "Co", "Si", "In", "As", "As", "As", "In", "In", "Ga", "As", "Ga", "Ga", "As", "As", "As", "As", "As", "In", "In", "In", "Ga", "Ga", "Ga", "As", "As", "As", "As", "In", "As", "In", "As", "In", "Ga", "As", "Ga", "As", "Ga", "As", "As", "In", "As", "In", "As", "In", "Ga", "As", "Ga", "As", "Ga", "As", "As", "In", "As", "In", "As", "In", "Ga", "As", "Ga", "As", "Ga", "As", "As", "As", "As", "In", "In", "In", "Ga", "Ga", "Ga", "As", "As", "As", "As", "In", "As", "In", "As", "In", "Co", "Co", "Co", "Co", "Si", "Si", "Si", "Si", "Si", "Si", "Si", "Si", "Si", "Si", "Si", "Si", "Co", "Si", "Si", "Si", "Si", "Co", "Co", "Co", "Co", "Co", "Co", "Co", "Si", "Si", "Si", "Si", "Si", "Si", "Si", "Si", "Co", "Co", "Co", "Co", "Si", "Si", "Si", "Si", "Si", "Si", "Si", "Si", "Co", "Co", "Co", "Co", "Si", "Si", "Si", "Si", "Si", "Si", "Si", "Si"], "cartesian_positions_angstrom": [[-4.016, 7.457, -17.928], [0.195, 2.238, -17.952], [2.271, 5.177, -17.913], [-1.802, 5.9, -17.845], [-1.887, 8.157, -17.823], [2.231, 7.426, -17.84], [-6.011, 8.846, -17.852], [0.231, 8.888, -17.778], [-3.928, 11.84, -17.765], [0.162, 4.485, -17.79], [-1.92, 10.422, -17.733], [-3.979, 5.225, -17.66], [-2.914, 6.707, -15.976], [-2.953, 8.964, -16.001], [-0.769, 2.933, -16.012], [-5.101, 10.34, -15.98], [-5.016, 8.078, -15.945], [-7.152, 7.455, -15.943], [1.318, 5.905, -15.913], [1.3, 8.124, -15.893], [-0.785, 7.474, -15.854], [-2.926, 4.414, -15.785], [-0.808, 5.2, -15.808], [-3.03, 11.153, -15.75], [-5.02, 5.825, -15.46], [-6.157, 8.988, -13.664], [-0.13, 4.465, -13.591], [-3.969, 10.663, -13.528], [-4.209, 4.506, -13.424], [-2.125, 2.642, -13.46], [-2.115, 8.757, -13.372], [-0.03, 5.78, -11.474], [-6.182, 7.418, -11.504], [-4.2, 5.953, -11.413], [-4.064, 11.938, -11.413], [-2.07, 7.18, -11.348], [2.043, 7.149, -11.317], [-4.109, 10.516, -9.361], [-4.172, 4.567, -9.348], [-0.018, 4.514, -9.341], [-6.195, 8.929, -9.365], [-2.073, 8.876, -9.332], [-2.11, 2.952, -9.329], [-0.006, 5.907, -7.273], [-4.161, 5.922, -7.262], [-4.136, 11.852, -7.267], [-6.218, 7.308, -7.29], [-2.078, 7.274, -7.264], [2.072, 7.269, -7.262], [-4.154, 4.557, -5.193], [-2.077, 8.88, -5.193], [-4.154, 10.478, -5.193], [-6.231, 8.88, -5.193], [0.0, 4.557, -5.193], [-2.077, 2.96, -5.193], [-4.154, 5.92, -3.116], [-2.077, 7.283, -3.116], [-8.308, 5.92, -3.116], [-6.231, 7.283, -3.116], [0.0, 5.92, -3.116], [2.077, 7.283, -3.116], [-4.154, 4.557, -1.038], [-2.077, 8.88, -1.038], [-4.154, 10.478, -1.038], [-6.231, 8.88, -1.038], [0.0, 4.557, -1.038], [-2.077, 2.96, -1.038], [-4.154, 5.92, 1.038], [-2.077, 7.283, 1.038], [-8.308, 5.92, 1.038], [-6.231, 7.283, 1.038], [0.0, 5.92, 1.038], [2.077, 7.283, 1.038], [-4.154, 4.557, 3.116], [-2.077, 8.88, 3.116], [-4.154, 10.478, 3.116], [-6.231, 8.88, 3.116], [0.0, 4.557, 3.116], [-2.077, 2.96, 3.116], [-4.154, 5.92, 5.193], [-2.077, 7.283, 5.193], [-8.308, 5.92, 5.193], [-6.231, 7.283, 5.193], [0.0, 5.92, 5.193], [2.077, 7.283, 5.193], [-4.205, 4.49, 7.238], [0.027, 4.546, 7.24], [-4.12, 10.496, 7.297], [-2.078, 2.994, 7.245], [-6.188, 8.898, 7.237], [-2.114, 8.816, 7.33], [-4.117, 12.062, 9.186], [-0.045, 5.898, 9.284], [-4.251, 5.695, 9.354], [2.031, 7.348, 9.369], [-2.189, 7.119, 9.426], [-6.103, 7.389, 9.366], [0.262, 4.662, 11.399], [-5.765, 9.182, 11.386], [-1.202, 2.413, 11.551], [-4.568, 4.393, 11.768], [-8.098, 6.204, 11.747], [-2.487, 7.342, 12.006], [-0.404, 5.732, 13.404], [-2.442, 2.769, 13.455], [-6.611, 5.746, 13.489], [-4.468, 8.637, 13.521], [1.68, 6.465, 13.668], [-0.384, 7.991, 13.701], [-4.585, 10.85, 13.666], [-2.503, 5.001, 13.718], [-2.409, 9.464, 13.74], [-6.623, 7.97, 13.74], [-4.522, 6.426, 13.754], [-0.339, 3.514, 13.789], [-1.37, 6.457, 15.531], [-7.618, 6.434, 15.527], [-3.431, 3.482, 15.552], [-1.462, 2.034, 15.546], [2.722, 5.709, 15.502], [0.61, 5.023, 15.547], [-3.511, 7.963, 15.579], [-5.522, 9.373, 15.572], [-5.604, 5.018, 15.571], [-1.393, 8.698, 15.599], [-3.477, 5.716, 15.616], [0.658, 2.768, 15.622], [-0.385, 5.736, 17.458], [-4.521, 8.682, 17.502], [-2.452, 2.753, 17.473], [-6.62, 5.728, 17.456], [-2.487, 4.996, 17.547], [-6.634, 7.964, 17.531], [-0.412, 7.971, 17.557], [-4.569, 10.917, 17.471], [-2.411, 9.405, 17.547], [1.734, 6.439, 17.478], [-4.495, 6.446, 17.534], [-0.347, 3.497, 17.532], [0.659, 2.775, 19.431], [-3.495, 5.724, 19.457], [2.734, 5.718, 19.378], [-1.413, 8.69, 19.505], [-1.449, 2.039, 19.422], [-5.602, 5.005, 19.402], [0.619, 5.015, 19.421], [-3.522, 7.965, 19.457], [-1.383, 6.454, 19.422], [-5.528, 9.401, 19.448], [-3.454, 3.485, 19.433], [-7.618, 6.452, 19.4], [-6.604, 5.719, 21.313], [-2.456, 2.756, 21.371], [-4.524, 8.685, 21.422], [-0.388, 5.751, 21.364], [-4.556, 10.917, 21.292], [-0.426, 7.976, 21.454], [-6.629, 7.954, 21.322], [-2.481, 5.007, 21.372], [-0.348, 3.505, 21.338], [-4.485, 6.457, 21.372], [1.729, 6.445, 21.301], [-2.42, 9.395, 21.433]]}, "structure_relaxed_in_r2scan": {"lattice_angstrom": [[4.154, 5.92, 0.0], [-8.308, 5.92, 0.0], [-1.622, -2.43, 41.132]], "species": ["Si", "Co", "Co", "Si", "Co", "Si", "Si", "Si", "Si", "Si", "Si", "Co", "Co", "Si", "Si", "Si", "Co", "Si", "Si", "Co", "Si", "Si", "Co", "Co", "Si", "In", "As", "As", "As", "In", "In", "Ga", "As", "Ga", "Ga", "As", "As", "As", "As", "As", "In", "In", "In", "Ga", "Ga", "Ga", "As", "As", "As", "As", "In", "As", "In", "As", "In", "Ga", "As", "Ga", "As", "Ga", "As", "As", "In", "As", "In", "As", "In", "Ga", "As", "Ga", "As", "Ga", "As", "As", "In", "As", "In", "As", "In", "Ga", "As", "Ga", "As", "Ga", "As", "As", "As", "As", "In", "In", "In", "Ga", "Ga", "Ga", "As", "As", "As", "As", "In", "As", "In", "As", "In", "Co", "Co", "Co", "Co", "Si", "Si", "Si", "Si", "Si", "Si", "Si", "Si", "Si", "Si", "Si", "Si", "Co", "Si", "Si", "Si", "Si", "Co", "Co", "Co", "Co", "Co", "Co", "Co", "Si", "Si", "Si", "Si", "Si", "Si", "Si", "Si", "Co", "Co", "Co", "Co", "Si", "Si", "Si", "Si", "Si", "Si", "Si", "Si", "Co", "Co", "Co", "Co", "Si", "Si", "Si", "Si", "Si", "Si", "Si", "Si"], "cartesian_positions_angstrom": [[-3.998, 7.44, -17.925], [0.219, 2.269, -17.962], [2.289, 5.172, -17.902], [-1.797, 5.908, -17.834], [-1.881, 8.151, -17.814], [2.254, 7.424, -17.874], [-5.983, 8.852, -17.866], [0.243, 8.879, -17.822], [-3.909, 11.859, -17.813], [0.164, 4.51, -17.802], [-1.918, 10.426, -17.758], [-3.968, 5.217, -17.616], [-2.901, 6.738, -15.93], [-2.948, 8.973, -16.029], [-0.759, 2.945, -16.049], [-5.08, 10.341, -15.996], [-5.021, 8.054, -15.91], [-7.174, 7.468, -15.965], [1.333, 5.904, -15.961], [1.322, 8.127, -15.914], [-0.772, 7.503, -15.87], [-2.898, 4.417, -15.794], [-0.788, 5.21, -15.771], [-3.017, 11.16, -15.781], [-4.978, 5.77, -15.439], [-6.172, 9.026, -13.647], [-0.143, 4.494, -13.532], [-3.951, 10.631, -13.48], [-4.235, 4.501, -13.376], [-2.132, 2.659, -13.474], [-2.121, 8.697, -13.403], [-0.05, 5.784, -11.43], [-6.202, 7.43, -11.495], [-4.228, 5.958, -11.382], [-4.074, 11.94, -11.406], [-2.092, 7.171, -11.328], [2.024, 7.151, -11.327], [-4.118, 10.532, -9.35], [-4.18, 4.567, -9.332], [-0.021, 4.519, -9.31], [-6.198, 8.934, -9.362], [-2.088, 8.881, -9.339], [-2.114, 2.952, -9.35], [-0.01, 5.914, -7.269], [-4.162, 5.921, -7.264], [-4.142, 11.859, -7.267], [-6.218, 7.309, -7.288], [-2.083, 7.28, -7.263], [2.067, 7.279, -7.265], [-4.154, 4.557, -5.193], [-2.077, 8.88, -5.193], [-4.154, 10.478, -5.193], [-6.231, 8.88, -5.193], [0.0, 4.557, -5.193], [-2.077, 2.96, -5.193], [-4.154, 5.92, -3.116], [-2.077, 7.283, -3.116], [-8.308, 5.92, -3.116], [-6.231, 7.283, -3.116], [0.0, 5.92, -3.116], [2.077, 7.283, -3.116], [-4.154, 4.557, -1.038], [-2.077, 8.88, -1.038], [-4.154, 10.478, -1.038], [-6.231, 8.88, -1.038], [0.0, 4.557, -1.038], [-2.077, 2.96, -1.038], [-4.154, 5.92, 1.038], [-2.077, 7.283, 1.038], [-8.308, 5.92, 1.038], [-6.231, 7.283, 1.038], [0.0, 5.92, 1.038], [2.077, 7.283, 1.038], [-4.154, 4.557, 3.116], [-2.077, 8.88, 3.116], [-4.154, 10.478, 3.116], [-6.231, 8.88, 3.116], [0.0, 4.557, 3.116], [-2.077, 2.96, 3.116], [-4.154, 5.92, 5.193], [-2.077, 7.283, 5.193], [-8.308, 5.92, 5.193], [-6.231, 7.283, 5.193], [0.0, 5.92, 5.193], [2.077, 7.283, 5.193], [-4.202, 4.501, 7.218], [0.025, 4.546, 7.228], [-4.113, 10.49, 7.271], [-2.083, 2.996, 7.254], [-6.184, 8.894, 7.252], [-2.099, 8.812, 7.337], [-4.126, 12.055, 9.179], [-0.067, 5.894, 9.276], [-4.246, 5.668, 9.385], [2.018, 7.32, 9.341], [-2.195, 7.121, 9.41], [-6.108, 7.374, 9.368], [0.312, 4.694, 11.397], [-5.742, 9.185, 11.373], [-1.223, 2.389, 11.543], [-4.536, 4.368, 11.797], [-8.097, 6.198, 11.744], [-2.476, 7.344, 12.001], [-0.406, 5.739, 13.366], [-2.453, 2.782, 13.445], [-6.604, 5.736, 13.488], [-4.48, 8.635, 13.511], [1.68, 6.472, 13.651], [-0.392, 7.982, 13.692], [-4.588, 10.847, 13.67], [-2.492, 4.998, 13.726], [-2.42, 9.461, 13.753], [-6.636, 7.967, 13.738], [-4.524, 6.427, 13.746], [-0.33, 3.51, 13.778], [-1.369, 6.446, 15.55], [-7.614, 6.435, 15.546], [-3.434, 3.479, 15.569], [-1.464, 2.046, 15.556], [2.717, 5.724, 15.484], [0.607, 5.024, 15.546], [-3.524, 7.966, 15.595], [-5.527, 9.379, 15.577], [-5.613, 5.017, 15.589], [-1.395, 8.685, 15.582], [-3.484, 5.721, 15.59], [0.658, 2.774, 15.612], [-0.377, 5.734, 17.465], [-4.524, 8.69, 17.492], [-2.452, 2.76, 17.48], [-6.618, 5.725, 17.474], [-2.492, 5.002, 17.528], [-6.641, 7.964, 17.537], [-0.417, 7.972, 17.553], [-4.574, 10.926, 17.462], [-2.409, 9.403, 17.54], [1.737, 6.446, 17.478], [-4.493, 6.447, 17.523], [-0.344, 3.494, 17.542], [0.661, 2.772, 19.455], [-3.486, 5.731, 19.46], [2.74, 5.723, 19.387], [-1.413, 8.693, 19.518], [-1.454, 2.048, 19.427], [-5.603, 5.012, 19.405], [0.62, 5.013, 19.417], [-3.529, 7.968, 19.443], [-1.378, 6.455, 19.412], [-5.529, 9.402, 19.441], [-3.45, 3.489, 19.428], [-7.612, 6.448, 19.408], [-6.6, 5.715, 21.329], [-2.466, 2.765, 21.379], [-4.519, 8.682, 21.404], [-0.395, 5.751, 21.351], [-4.556, 10.911, 21.29], [-0.432, 7.979, 21.46], [-6.624, 7.95, 21.331], [-2.492, 5.009, 21.37], [-0.362, 3.511, 21.34], [-4.486, 6.46, 21.365], [1.718, 6.454, 21.284], [-2.421, 9.391, 21.433]]}}], "notes_on_the_results": {"notes": ["at electron barriers under 0.17 eV the Fermi level is inside r²SCAN's own conduction band, whose electrons may hold the barrier up", "the search could add or remove atoms at the chemical potentials given, as if from a reservoir, and the interface energy includes what that gained; had the two crystals been their only source, with pure elements left over or the alloy's proportions shifted, the same cells would give 1.61 J/m², or less if those elements reacted in turn", "the calculated gap is 0.2 to 0.4 eV narrower than the measured one"]}, "run_times": ["structure search with the learned potential PET-MAD, 2 runs (163 to 218 atoms): 1,012 to 1,086 s each on 16 vCPUs (AMD EPYC).", "r²SCAN relaxation in our DFT code, 2 runs (163 to 218 atoms): 227 to 911 s each on 16 vCPUs (Intel Xeon).", "r²SCAN single point in our DFT code (218 atoms): 655 s on 60 vCPUs (AMD EPYC).", "r²SCAN single point in our DFT code (163 atoms): 336 s on 60 vCPUs (AMD EPYC)."]}